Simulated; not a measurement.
{"formula": "GaRuSbO6", "space_group": "P4_2nm", "property": "infrared spectrum", "method": {"name": "r²SCAN, from the harmonic vibrations at Γ and the Born charges, with those charges from Berry phases, and with the electronic permittivity in HSE06", "program": "dft", "known_error": "In our tests of r²SCAN on 200 measured infrared and Raman lines of 41 crystals, half of the frequencies were within 1.6% and nine in ten within 7%, soft ones worst, but no intensity was compared with a measurement; none of those tests was on a magnet."}, "notes": ["In our tests HSE06's electronic permittivity was 5% below the measured one in MnO, and 7 to 25% below PBEsol+U's in four oxides.", "By symmetry, the optical modes are 3B1 + 9B2, seen in Raman spectra alone; 8A1 + 14E, seen in both Raman and infrared spectra; and 3A2, seen in neither.", "Only a few kinds of bond are examined in naming a mode's motion, so it may also stretch others.", "The lines are at their harmonic, transverse frequencies. Stability away from Γ wasn't calculated. Intensities are areas, averaged over directions and for a mole of the formula as it's written. A relative one has the largest as 100, and is null where symmetry forbids the line. Brackets give the direction of the field that is absorbed. Only the main shares of the kinetic energy are given.", "The values leave out spin–orbit coupling.", "The remaining notes are on the crystal's structure and ground state.", "The magnetic orders were compared without spin–orbit coupling, which is strong on Ru, and can change which is lowest.", "r²SCAN can choose the wrong magnetic order, or give one to a crystal that really has none."], "caution": "The crystal's structure or ground state is in some doubt; see the notes after the results.", "values": {"infrared_active_lines": 22, "strongest_line_cm-1": 482, "its_intensity_km_per_mol": 2697, "total_intensity_km_per_mol": 8926, "highest_polar_longitudinal_frequency_cm-1": 783, "lines": [{"frequency_cm-1": 124, "symmetry": "E (⊥ c)", "relative_intensity": 0, "raman_active": true, "kinetic_energy": "Sb 61%, Ga 24%"}, {"frequency_cm-1": 136, "symmetry": "B1", "relative_intensity": null, "raman_active": true, "kinetic_energy": "O 100%"}, {"frequency_cm-1": 153, "symmetry": "E (⊥ c)", "relative_intensity": 0, "raman_active": true, "kinetic_energy": "Ga 43%, Ru 43%"}, {"frequency_cm-1": 176, "symmetry": "B2", "relative_intensity": null, "raman_active": true, "kinetic_energy": "Sb 39%, Ga 31%, Ru 23%"}, {"frequency_cm-1": 226, "symmetry": "E (⊥ c)", "relative_intensity": 9, "raman_active": true, "kinetic_energy": "Ga 77%"}, {"frequency_cm-1": 235, "symmetry": "A2", "relative_intensity": null, "raman_active": false, "kinetic_energy": "O 100%"}, {"frequency_cm-1": 245, "symmetry": "E (⊥ c)", "relative_intensity": 22, "raman_active": true, "kinetic_energy": "Sb 40%, O 39%, Ru 19%"}, {"frequency_cm-1": 256, "symmetry": "A2", "relative_intensity": null, "raman_active": false, "kinetic_energy": "O 100%"}, {"frequency_cm-1": 268, "symmetry": "B2", "relative_intensity": null, "raman_active": true, "kinetic_energy": "Sb 43%, Ru 32%, O 19%"}, {"frequency_cm-1": 281, "symmetry": "B2", "relative_intensity": null, "raman_active": true, "kinetic_energy": "Ga 54%, Ru 26%, O 15%"}, {"frequency_cm-1": 286, "symmetry": "E (⊥ c)", "relative_intensity": 0, "raman_active": true, "kinetic_energy": "O 61%, Ga 20%"}, {"frequency_cm-1": 291, "symmetry": "A1 (∥ c)", "relative_intensity": 2, "raman_active": true, "kinetic_energy": "Ga 75%, Sb 21%"}, {"frequency_cm-1": 297, "symmetry": "E (⊥ c)", "relative_intensity": 0, "raman_active": true, "kinetic_energy": "O 49%, Sb 23%, Ru 21%"}, {"frequency_cm-1": 313, "symmetry": "E (⊥ c)", "relative_intensity": 18, "raman_active": true, "kinetic_energy": "O 83%, Ru 16%"}, {"frequency_cm-1": 322, "symmetry": "E (⊥ c)", "relative_intensity": 32, "raman_active": true, "kinetic_energy": "O 45%, Ru 37%"}, {"frequency_cm-1": 324, "symmetry": "A1 (∥ c)", "relative_intensity": 5, "raman_active": true, "kinetic_energy": "Ru 50%, Sb 40%"}, {"frequency_cm-1": 349, "symmetry": "B1", "relative_intensity": null, "raman_active": true, "kinetic_energy": "O 100%"}, {"frequency_cm-1": 371, "symmetry": "B1", "relative_intensity": null, "raman_active": true, "kinetic_energy": "O 100%"}, {"frequency_cm-1": 398, "symmetry": "A2", "relative_intensity": null, "raman_active": false, "kinetic_energy": "O 100%"}, {"frequency_cm-1": 461, "symmetry": "E (⊥ c)", "relative_intensity": 32, "raman_active": true, "kinetic_energy": "O 95%", "motion": "stretches Ga–O and Ru–O"}, {"frequency_cm-1": 482, "symmetry": "A1 (∥ c)", "relative_intensity": 100, "raman_active": true, "kinetic_energy": "O 72%, Ru 22%", "motion": "stretches Ru–O"}, {"frequency_cm-1": 521, "symmetry": "E (⊥ c)", "relative_intensity": 7, "raman_active": true, "kinetic_energy": "O 95%", "motion": "stretches Ru–O and Ga–O"}, {"frequency_cm-1": 537, "symmetry": "B2", "relative_intensity": null, "raman_active": true, "kinetic_energy": "O 96%", "motion": "stretches Ga–O and Ru–O"}, {"frequency_cm-1": 543, "symmetry": "E (⊥ c)", "relative_intensity": 37, "raman_active": true, "kinetic_energy": "O 98%"}, {"frequency_cm-1": 560, "symmetry": "A1 (∥ c)", "relative_intensity": 0, "raman_active": true, "kinetic_energy": "O 98%", "motion": "stretches Ga–O"}, {"frequency_cm-1": 561, "symmetry": "E (⊥ c)", "relative_intensity": 3, "raman_active": true, "kinetic_energy": "O 94%"}, {"frequency_cm-1": 601, "symmetry": "A1 (∥ c)", "relative_intensity": 0, "raman_active": true, "kinetic_energy": "O 99%"}, {"frequency_cm-1": 613, "symmetry": "B2", "relative_intensity": null, "raman_active": true, "kinetic_energy": "O 87%"}, {"frequency_cm-1": 632, "symmetry": "E (⊥ c)", "relative_intensity": 0, "raman_active": true, "kinetic_energy": "O 97%", "motion": "stretches Ru–O and Ga–O"}, {"frequency_cm-1": 650, "symmetry": "A1 (∥ c)", "relative_intensity": 0, "raman_active": true, "kinetic_energy": "O 100%"}, {"frequency_cm-1": 652, "symmetry": "B2", "relative_intensity": null, "raman_active": true, "kinetic_energy": "O 84%, Ru 15%", "motion": "stretches Ru–O"}, {"frequency_cm-1": 654, "symmetry": "E (⊥ c)", "relative_intensity": 59, "raman_active": true, "kinetic_energy": "O 91%"}, {"frequency_cm-1": 685, "symmetry": "B2", "relative_intensity": null, "raman_active": true, "kinetic_energy": "O 99%"}, {"frequency_cm-1": 714, "symmetry": "B2", "relative_intensity": null, "raman_active": true, "kinetic_energy": "O 93%"}, {"frequency_cm-1": 738, "symmetry": "A1 (∥ c)", "relative_intensity": 0, "raman_active": true, "kinetic_energy": "O 99%", "motion": "stretches Ga–O"}, {"frequency_cm-1": 763, "symmetry": "A1 (∥ c)", "relative_intensity": 2, "raman_active": true, "kinetic_energy": "O 99%", "motion": "stretches Ru–O"}, {"frequency_cm-1": 785, "symmetry": "B2", "relative_intensity": null, "raman_active": true, "kinetic_energy": "O 100%", "motion": "stretches Ru–O"}]}, "structure": {"cell": {"a": 4.57, "c": 9.261}, "sites": [["Ga", "2a", 0, 0, 0], ["Ru", "2a", 0, 0, 0.3334], ["Sb", "2a", 0, 0, 0.6668], ["O", "4c", 0.1922, 0.1922, 0.1643], ["O", "4c", 0.1949, 0.1949, 0.4994], ["O", "4c", 0.1956, 0.1956, 0.8336]], "relaxed_in": "r²SCAN", "starting_structure": "a calculated one from the Alexandria database"}, "ground_state": {"method": "r²SCAN", "program": "dft", "energy_above_hull_meV_per_atom": 9, "magnetic_order": "antiferromagnetic"}, "notes_on_the_results": {"notes": ["The Born charges, as means over directions and each element's atoms, are 3.72 for Ga, 4.60 for Ru, 5.35 for Sb and −2.28 for O. A line's dipole needn't follow from the mean Born charges, since their principal values run from 2.92 to 6.03 for Ru and from −4.42 to −1.21 for O.", "The remaining notes are on the crystal's structure and ground state.", "Without a U, the gap in r²SCAN of a compound with moments on an open d shell can be several times too narrow."]}, "run_times": {"this_property": ["r²SCAN finite-difference Γ-point phonons with their ground state (36 atoms, 75 k-points, spin-polarised): 18 min on 16 vCPUs (Intel Xeon).", "r²SCAN single point with Berry-phase polarisation, 22 runs (36 atoms, 6×6×6 k-mesh, spin-polarised): 54 s to 5.7 min each on 16 vCPUs, summing to 64 min.", "HSE06 single point (36 atoms, 32 k-points, spin-polarised): 3.0 min on 16 vCPUs (Intel Xeon).", "HSE06 DFPT permittivity and Born charges with their ground state (36 atoms, 32 k-points, further k-points of its own for the field's response, spin-polarised): 18 min on 32 vCPUs (Intel Xeon).", "Together these used 32 vCPU-hours."]}}